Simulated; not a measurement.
{"formula": "ZrCu2P2", "space_group": "Cmcm", "property": "Bader charges", "method": {"name": "r²SCAN, with Bader's analysis of the density", "program": "our DFT code", "known_error": "In our tests on over 100 crystals, our DFT code's and VASP's mean charges of an element differed by 0.01 e in the median, and by about 0.3 e at most, in perchlorates, where our DFT code's match a calculation with all the electrons."}, "notes": ["Sites are numbered by element in the order of the structure's list, and are given only where an element's atoms differ by 0.05 e or more.", "A Bader charge is not an oxidation state: in a salt it's usually smaller, and in an alloy it also counts how the atoms share the space.", "Our own script averages the atoms' charges, and gives any maximum of the density on a bond between two like atoms of a non-metal or metalloid to those atoms.", "Electrons between the atoms, as in an electride, count as an atom's unless the density has a maximum there."], "values": {"mean_charges_e": {"Zr": 1.75, "Cu": 0.06, "P": -0.94}, "charges_of_unlike_sites_e": {"P1": -1.2, "P2": -0.68}, "mean_basin_volumes_Å3": {"Zr": 12.8, "Cu": 11.5, "P": 17.8}}, "structure": {"cell": {"a": 3.575, "b": 22.259, "c": 3.587}, "sites": [["Zr", "4c", 0, 0.1576, 0.25], ["Cu", "4c", 0, 0.5425, 0.25], ["Cu", "4c", 0, 0.9588, 0.25], ["P", "4c", 0, 0.3881, 0.25], ["P", "4c", 0, 0.7499, 0.25]], "relaxed_in": "r²SCAN", "starting_structure": "a calculated one from the Alexandria database"}, "ground_state": {"method": "r²SCAN", "program": "our DFT code", "energy_above_hull_meV_per_atom": 79, "magnetic_order": "none"}, "notes_on_the_results": {"notes": ["The remaining notes are on the crystal's structure and ground state.", "The crystal lies 79 meV per atom above another structure of this formula, one from the Materials Project in space group P-3m1."]}, "run_times": {"this_property": ["Our DFT code, r²SCAN single point with Bader charges (10 atoms, 630 k-points): 46 s on 4 vCPUs (Intel Xeon)."]}}